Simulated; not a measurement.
{"formula": "NiO", "space_group": "Fm-3m", "property": "Raman spectrum", "method": {"name": "harmonic modes at Γ, from force constants by displacements in r²SCAN+U", "program": "The DFT code, with our own scripts for the modes and their symmetries", "known_error": "In our tests on 11 magnets with a gap, ten of them with a U, half of 62 measured Raman lines were met within 1.2%, and nine in ten within 3.8%."}, "notes": ["The magnetic order has less symmetry than the atoms, and the modes are averaged over its domains, so any splitting that it causes is left out.", "Scattering by magnons is left out.", "The remaining notes are on the crystal's structure and ground state.", "In our tests on oxides of divalent Mn or Ni, the gap in r²SCAN with a U was mostly too narrow, by up to 1.8 eV.", "r²SCAN+U can choose the wrong magnetic order, or give one to a crystal that really has none."], "caution": "The crystal's structure or ground state is in some doubt; see the notes after the results.", "values": {"lines_allowed_by_symmetry": 0, "strongest_line_cm-1": null, "strongest_line_percent_of_area": null, "strongest_line_efficiency_1e-9_per_cm_per_sr": 0, "total_efficiency_1e-9_per_cm_per_sr": 0, "lines": [], "optical_modes_by_where_symmetry_allows_them": {"infrared": "T1u"}}, "structure": {"cell": {"a": 4.183}, "sites": [["Ni", "4a", 0, 0, 0], ["O", "4b", 0.5, 0.5, 0.5]], "relaxed_in": "r²SCAN+U (U = 2.4 eV on Ni)", "starting_structure": "a measured one from the Crystallography Open Database"}, "measured": ["The measured highest infrared-active phonon that isn't an LO mode is 399 cm⁻¹, at room temperature, by infrared reflectivity, on a single crystal (Kant et al., 2010).", "A measured frequency includes anharmonicity, which a harmonic one leaves out, and a mode that the measurement doesn't see can lie higher."], "ground_state": {"method": "r²SCAN+U", "program": "dft", "energy_above_hull_meV_per_atom": 0, "magnetic_order": "antiferromagnetic"}, "notes_on_the_results": {"notes": ["There is no first-order Raman line. Weaker scattering by pairs of phonons isn't calculated.", "A separate calculation of its harmonic spectrum, by frozen waves, found no imaginary mode at its own wavevectors.", "The remaining notes are on the crystal's structure and ground state.", "The lowest calculated mixture of competing phases rests on the fitted energy of Ni, with which that metal's compounds are usually off by 0.1 eV for each of its atoms, and seldom by over 0.3. Alloys and other metal-rich compounds of Ni are left out in r²SCAN+U, and one of them might lower the mixture."]}, "run_times": {"this_property": ["r²SCAN+U finite-difference Γ-point phonons with their ground state (4 atoms, 256 k-points, spin-polarised): 3.0 min on 4 vCPUs (Intel Xeon)."]}}